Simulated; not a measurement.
{"material": "amorphous Ta₄₇Bi₁₉Hf₁₈Ti₁₆ oxide", "nominal_atomic_percent": {"Bi": 6.05, "Hf": 5.73, "O": 68.15, "Ta": 14.97, "Ti": 5.1}, "how_its_cells_were_made": "The learned potential PET-MAD-S 1.6 cooled 6 melts of about 100 atoms (starting temperature 4200 to 4400 K) at 92 to 96 K/ps, with its pressure corrected to DFT's, to 45% of their starting temperature, and then to 300 K in a few ps. VASP, in r²SCAN+rVV10 without spin, then relaxed each glass's atoms and volume at 0 K. Springs kept the hot anions from pairing. So fast a quench leaves more disorder than a real glass has, and the composition may really crystallise or unmix.", "cell": "Number 4 of 6. One cell's values scatter about the glass's.", "atoms_in_the_cell": {"Bi": 6, "Hf": 6, "O": 71, "Ta": 16, "Ti": 5}, "structure": {"method": "A learned potential's quench, last relaxed in r²SCAN+rVV10 by our DFT code.", "cubic_cell_side_angstrom": 11.551, "positions_angstrom": {"Bi": [[2.42, 6.86, 9.02], [8.33, 0.97, 3.41], [2.13, 10.84, 5.9], [5.07, 0.61, 8.1], [7.68, 9.98, 11.29], [2.42, 1.09, 2.59]], "Hf": [[5.54, 3.29, 3.9], [11.38, 3.38, 9.63], [5.9, 8.68, 5.83], [2.3, 4.42, 3.85], [8.93, 3.92, 5.32], [7.45, 8.69, 3.05]], "O": [[5.29, 8.68, 7.81], [3.62, 2.76, 3.39], [9.87, 7.46, 11.15], [9.8, 8.34, 8.23], [5.96, 11.12, 11.06], [2.12, 10.14, 1.88], [3.81, 8.54, 0.17], [8.91, 0.56, 10.74], [2.98, 7.4, 2.84], [3.25, 10.95, 11.05], [8.02, 6.22, 9.04], [9.55, 5.48, 4.33], [0.82, 5.95, 4.28], [0.23, 4.53, 11.22], [1.8, 2.61, 9.31], [5.45, 10.62, 5.62], [9.24, 10.88, 6.97], [6.31, 3.75, 8.85], [5.09, 6.56, 9.99], [4.3, 5.12, 3.9], [7.93, 3.99, 10.95], [11.08, 6.26, 1.9], [5.27, 9.15, 3.47], [5.74, 3.83, 5.81], [4.11, 2.4, 7.38], [4.47, 0.21, 1.93], [5.63, 6.04, 7.43], [9.5, 2.49, 8.97], [2.03, 4.88, 1.89], [1.71, 8.88, 9.82], [7.55, 8.02, 7.05], [9.99, 4.9, 9.38], [3.38, 4.7, 8.29], [0.87, 10.99, 11.09], [0.95, 7.96, 0.71], [0.49, 4.12, 7.83], [0.98, 2.87, 3.84], [6.7, 8.3, 10.32], [1.4, 1.79, 6.54], [11.52, 8.53, 3.05], [4.34, 7.53, 5.34], [7.71, 3.1, 4.12], [7.9, 1.78, 1.55], [7.88, 9.34, 5.01], [3.45, 0.04, 4.23], [7.8, 10.34, 9.12], [4.05, 1.27, 9.83], [2.75, 1.74, 0.46], [7.16, 10.75, 2.8], [10.32, 9.9, 0.61], [2.51, 4.27, 5.84], [6.59, 7.16, 4.06], [10.43, 0.84, 1.75], [5.17, 6.46, 1.61], [2.12, 9.16, 4.73], [10.12, 2.38, 5.43], [7.15, 1.25, 8.18], [5.5, 2.31, 0.1], [0.27, 6.72, 9.16], [6.27, 4.08, 2.18], [6.63, 8.54, 1.19], [10.25, 7.98, 5.38], [9.22, 7.94, 2.51], [0.6, 0.11, 4.63], [0.1, 1.7, 10.81], [0.57, 9.66, 7.13], [2.45, 6.16, 10.93], [8.31, 4.29, 7.12], [1.89, 11.5, 8.67], [10.6, 11.13, 9.24], [6.08, 1.26, 3.94]], "Ta": [[2.15, 3.36, 7.43], [10.81, 6.79, 3.83], [5.22, 11.08, 3.7], [6.95, 3.14, 0.77], [8.73, 0.27, 8.66], [5.12, 4.23, 7.53], [0.63, 10.17, 8.87], [2.08, 1.03, 10.43], [9.98, 6.86, 9.41], [5.32, 7.53, 0.13], [9.13, 9.0, 6.49], [6.34, 7.35, 8.65], [10.58, 0.24, 0.07], [8.27, 4.03, 8.99], [4.68, 6.93, 3.59], [1.09, 5.83, 0.67]], "Ti": [[2.22, 9.54, 0.11], [0.27, 1.81, 5.11], [4.68, 0.61, 0.08], [1.8, 8.77, 3.06], [10.63, 8.22, 1.23]]}}, "density": {"method": "The volume that VASP's r²SCAN+rVV10 gave after the learned potential's quench.", "known_error": "It was 4% from the measured density (root mean square) in 45 oxide glasses and dense films.", "g_per_cm3": 7.11}, "thermal_conductivity": {"method": "Calculated by the harmonic theory of Allen and Feldman, in r²SCAN+rVV10 without spin, by our plane-wave PAW DFT code. That relaxed the cell's atoms again at its volume, to 0.003 eV/Å, and found its force constants by perturbation theory, at 500 eV and Γ. They were interpolated to 4×4×4 wavevectors, with the long-ranged forces of the Born charges. A mode's diffusivity sums its couplings to the others by the heat flux, and we gave that sum's delta function a Gaussian's standard deviation of 0.99 meV, which is four spacings of the lower half of the modes. The modes have Bose–Einstein statistics, and the structure is frozen at every temperature. Anharmonicity, the long free paths of sound waves, any electrons' heat and a film's interfaces are left out.", "known_error": "It usually reads low, and it failed its check on films. For about 55 bulk oxide glasses at room temperature, it gave a median 0.8 of the measured value, and 0.65 to 1.1 for eight in ten. About a quarter of those were measured as diffusivities, which we multiplied by our own heat capacities. For 19 oxide and nitride films the median was 0.8 too, but that range was 0.5 to 1.6, and it predicted the changes between one laboratory's films no better than assuming none. In–Zn and In–Ga–Zn oxides read 0.45 to 0.75, and no oxide of Hf or Zr could be checked. Other temperatures are nearly unchecked, and the cold values can be much lower still, as Si₃N₄'s was at 100 K.", "cautions": ["Some of these results are doubtful; see the notes after them."], "at_300_k_w_per_m_k": 0.627, "along_x_y_and_z_at_300_k_w_per_m_k": [0.642, 0.601, 0.639], "by_temperature_w_per_m_k": {"100 K": 0.337, "150 K": 0.443, "200 K": 0.522, "250 K": 0.582, "300 K": 0.627, "400 K": 0.687, "500 K": 0.722, "600 K": 0.744}, "notes_on_the_results": {"cautions": ["In this cell, some interpolated modes away from Γ are imaginary, and are left out."]}}, "dielectric_response": {"method": "Perturbation theory in r²SCAN+rVV10 by our DFT code, on a shifted 2×2×2 mesh, with the ions' part from the harmonic modes at Γ. One soft mode can dominate that part in a cell.", "known_error": "These weren't themselves checked against measurements. In 356 oxide cells both constants were a median 2% above those of a method in VASP, whose static constant erred by about 25% against measured oxides. That one was 1.6 to 1.8 times too high for five of nine films with much La or Zr, and only 0.4 to 0.6 of the four highest measured constants, those of Nb₂O₅, SrTa₂O₆, LaLuO₃ and a bismuth borate.", "electronic_dielectric_constant": 4.23, "static_dielectric_constant": 18.9, "mean_born_charges_e": {"Bi": 4.18, "Hf": 5.22, "O": -2.46, "Ta": 5.89, "Ti": 4.8}}, "run_times": ["r²SCAN+rVV10 relaxation, perturbation theory with a field and Allen–Feldman sums in our DFT code (104 atoms): 718 s on 16 vCPUs (AMD EPYC)."]}